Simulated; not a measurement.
{"formula": "Os", "space_group": "P6_3/mmc", "property": "the elastic constants, and the bulk, shear and Young's moduli, in a hybrid", "method": {"name": "small strains in a hybrid, starting from the crystal as relaxed in r²SCANh", "program": "dft", "run_in": "r²SCANh", "as_run": ["The DFT code strained the relaxed crystal in r²SCANh. Its stresses are corrected for a coarse k-mesh by runs of r²SCAN. r²SCAN has next to no gap there, so that correction is rough. With unscreened exchange a metal's shear constants may be further off."], "in_general": "The crystal is strained slightly along each independent direction, in the hybrid that relaxed it and its own magnetic order. Each cell's atoms are relaxed on a coarse k-mesh, and r²SCAN's change of stress on a fine one corrects for that, except in a magnetic or correlated insulator, or where a strain nearly closes r²SCAN's gap. The moduli are Hill's means at 0 K. The DFT code relaxes the crystal and each strained cell's atoms, and gives the stresses. Our own scripts combine them and fit the constants."}, "caution": "Some of these results are doubtful; see the notes after them.", "values": {"bulk_modulus_in_GPa": 450, "shear_modulus_in_GPa": 297, "Young's_modulus_in_GPa": 731}, "structure": {"cell": {"a": 2.731, "c": 4.294}, "sites": [["Os", "2c", "1/3", "2/3", 0.25]], "relaxed_in": "r²SCANh", "starting_structure": "a measured one from the Crystallography Open Database"}, "notes_on_the_results": {"notes": ["The DFT code strained the relaxed crystal in r²SCANh. Its stresses are corrected for a coarse k-mesh by runs of r²SCAN. r²SCAN has next to no gap there, so that correction is rough. With unscreened exchange a metal's shear constants may be further off.", "Elastic constants in GPa (atoms relaxed under strains of about 2%, x along a and y in the plane of a and b): C₁₁ = 823, C₁₂ = 246, C₁₃ = 247, C₃₃ = 934, C₄₄ = 293.", "A polycrystal, by Hill's mean: bulk modulus 450 GPa, shear modulus 297 GPa, Young's modulus 731 GPa, Poisson's ratio 0.23.", "With 2,560 k-points on the coarse mesh in place of 1,764, the bulk and shear moduli are 450 and 301 GPa, and single strains' stiffnesses move by up to 2%.", "Held at the hybrid's lattice and not its own, and with its atoms relaxed, r²SCAN gives a bulk modulus of 452 GPa and a shear modulus of 290 GPa."], "on_the_method": {"caveats": ["With 2,560 k-points on the coarse mesh in place of 1,764, the bulk and shear moduli are 450 and 301 GPa, and single strains' stiffnesses move by up to 2%."]}}, "run_times": {"this_calculation": ["r²SCAN relaxation in a fixed cell for the elastic constants, 5 runs (2 atoms, 17,100 k-points): from 5 s (1 step) to 98 s (3 steps) on 16 vCPUs (Intel Xeon), summing to 3.2 min.", "r²SCANh relaxation in a fixed cell for the elastic constants, 4 runs (2 atoms, 1,764 k-points, 1 step): 38 s to 5.2 min each on 16 vCPUs, summing to 8.9 min.", "r²SCAN single point for the elastic constants, 10 runs (2 atoms): from 2 s (1,764 k-points) to 10 s (2,560 k-points) on 4 vCPUs (Intel Xeon), summing to 61 s.", "r²SCAN single point for the elastic constants, 2 runs (2 atoms, 17,100 k-points): 15 to 22 s each on 16 vCPUs.", "r²SCANh single point for the elastic constants, 4 runs (2 atoms, 2,560 k-points): 34 s to 3.6 min each on 16 vCPUs, summing to 7.5 min.", "Together these used 5.5 vCPU-hours."]}}